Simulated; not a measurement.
{"formula": "EuZn2Sb2", "space_group": "P-3m1", "property": "band gap", "method": {"name": "HSE06, without phonons or spin–orbit coupling", "program": "dft", "known_error": "In our tests HSE06 closed several narrow gaps, of up to 0.3 eV, and an optical one of 0.75 eV. A zero can also be false where the real crystal has a lower symmetry."}, "notes": ["The run keeps the crystal's symmetry, so it could miss a gap that needs orbitals or charges to order.", "The remaining notes are on the crystal's structure and ground state.", "r²SCAN can make the volume of a compound of divalent Eu 5% too small."], "caution": "The crystal's structure or ground state is in some doubt; see the notes after the results.", "values": {"band_gap_eV": 0.0}, "measured": ["Measured: band gap 0.45 eV (295 K)."], "structure": {"cell": {"a": 4.486, "c": 7.425}, "sites": [["Eu", "1a", 0, 0, 0], ["Zn", "2d", "1/3", "2/3", 0.3622], ["Sb", "2d", "1/3", "2/3", 0.7348]], "relaxed_in": "r²SCAN+rVV10", "starting_structure": "a calculated one from the Materials Project"}, "ground_state": {"method": "r²SCAN+rVV10", "program": "dft", "energy_above_hull_meV_per_atom": 0, "band_gap_eV": 0.0, "band_gap_with_spin_orbit_eV": 0.0, "magnetic_order": "ferromagnetic", "kind_of_order_is_decided_in_this_method": false}, "notes_on_the_results": {"notes": ["The valence and conduction bands overlap, by at least 0.03 eV.", "It isn't counted as a half-metal in HSE06: the minority spin has a gap of 0.16 eV, but the Fermi level lies at or beyond its upper edge.", "The remaining notes are on the crystal's structure and ground state.", "Learned potentials relaxed some other structures of this formula and put them higher, and DFT didn't calculate them, so one may still be lower.", "The magnetic order is undecided, since the lowest states are too close to rank with confidence.", "r²SCAN puts europium's filled 4f states too high, which often closes a gap, and then makes its magnetic order unreliable. In that functional the crystal's electrons nearly fill whole bands, so the real one may well be a semiconductor.", "Spin–orbit coupling takes the ground state's density of states at the Fermi level from 0.12 to 0.18 per eV per atom.", "r²SCAN+rVV10 can choose the wrong magnetic order in a metal."]}, "run_times": {"this_property": ["HSE06 single point with band energies, 2 runs (5 atoms, 144 k-points, bands at 5 k-points, spin-polarised): 1.8 to 1.9 min each on 16 vCPUs (AMD EPYC).", "PBEsol+U single point, 2 runs (5 atoms, 36 k-points, spin-polarised): 5 to 6 s each on 4 vCPUs (AMD EPYC).", "PBEsol+U search for the lowest filling of the orbitals (5 atoms, 36 k-points, spin-polarised, light settings): 7 s on 4 vCPUs (AMD EPYC).", "Together these used 60 vCPU-minutes."]}}